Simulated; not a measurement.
{"material": "amorphous SiO₂/largely crystalline HfO₂ with an oxide layer of 75% La and 25% Nb", "family": "dipole layers between amorphous silica and largely crystalline hafnia", "design": {"dopant": "Nb", "codopant": "La", "share": 75}, "added_cations_1e14_per_cm2": {"La": 5.44, "Nb": 1.81}, "method": "Learned potentials made this structure. NEP89 quenched the two films, and PET-MAD relaxed them, and then, with every mass set to 25 u, melted the middle of the stack at 5000 K, held it at 3200 K for 4.5 ps, cooled it to 1400 K in 9 ps and then to 100 K, and relaxed it. r²SCAN at 500 eV (PAW, Γ point, dipole correction) then relaxed it for up to 12 steps, towards 0.12 eV/Å. Atoms tagged 0 stayed where the potentials put them, and those tagged 2 moved as one body. The undoped stacks' and crystalline oxides' values were calculated beforehand in the DFT code, with the same PAW files. A threshold shift is the vacuum step of a blank, which is the same stack with a layer of HfO₂, less this stack's.", "check_against_measurements": "This method missed its check: for six elements, differences between mean shifts were 0.32 V off, where 0.25 was allowed and predicting no change gives 0.44. That supports a large change's direction, and not its size. The other quantities are unchecked. No measured shift was compared for Nb.", "limits": "There is no silicon channel, gate metal or fixed charge, and the layer was put at the interface by hand. The potentials have no explicit long-range electrostatics. PET-MAD's energies favour large dipoles more than r²SCAN's do, so it probably exaggerates differences between layers. The slab's free faces can set its gap. The melt's height is fixed by an assumed volume for each oxide, which the added thickness mostly repeats.", "note": "This is one small glass. Its step scatters from glass to glass by 0.6 to 1.2 V, depending on the layer, so only the mean of many is a prediction. A state's shares are as the DFT code divides it among the atoms, and another division would give other shares.", "zero_of_the_shifts": "The blank only adds HfO₂ to HfO₂, which should shift nothing, yet its vacuum step lies 0.26 ± 0.05 V from that of the stack with no layer, for an unknown cause. So the zero of these shifts is unsure by about that much, and those from the blank were mostly more negative than the measured ones.", "threshold_shift_of_all_cells_V": {"mean": -0.548, "standard_error": 0.065, "cells": 128, "mean_from_the_stack_with_no_layer": -0.283}, "r2SCAN": {"vacuum_step_hafnia_less_silica_eV": -0.231, "slab_gap_eV": 3.617, "highest_filled_state_shares": {"O": 0.95, "Si": 0.0, "Hf": 0.05, "La": 0.0, "Nb": 0.0}, "lowest_empty_state_shares": {"O": 0.34, "Si": 0.0, "Hf": 0.18, "La": 0.04, "Nb": 0.44}, "threshold_shift_V": -1.046, "largest_force_left_eV_per_angstrom": 0.119, "dopants": {"La": {"effective_coordination_number": 4.84, "oxygen_bond_angstrom": 2.402, "share_of_its_oxygens_on_Si": 0.41, "share_of_its_oxygens_on_Hf": 0.56}, "Nb": {"effective_coordination_number": 4.66, "oxygen_bond_angstrom": 1.913, "share_of_its_oxygens_on_Si": 0.0, "share_of_its_oxygens_on_Hf": 0.67}}, "Si_O_Si_bridges": 40, "oxygens_on_one_Si": 15, "O_O_bonds": 0}, "structure_from_the_learned_potentials": {"cell_angstrom": [10.5, 10.5, 30.0], "elements": "O O O O O O Si O Si Si Si O O O O O Si Si Si O O O O O O Si Si Si O O O Si O O O O Si O O O O Si O O O O Si Si O O Si Si O O Si O O O O O Si Si Si Si O O O Si O O O Si O O Hf O O Hf Hf Hf O O O Hf O O O O Hf O O O Hf O O Hf O O O O Hf O Hf O O Hf O O O O O O Hf Hf Hf O Hf Hf O O O Hf Hf O Hf O O O Hf O Hf O O O O O O O O Hf Hf O O Hf La La O O O O La La O O O O La La O O Nb O O O Nb O", "tags": "0100011001001011101011011001110111101000011011110111000011000001101010102222111211211221221221212221112212222111221111111222111212112121212222111111111111111111111111", "positions_angstrom": [[2.609, 7.785, 8.454], [7.625, 7.247, 9.895], [5.663, 5.964, 8.671], [4.306, 8.141, 6.506], [8.296, 1.01, 6.342], [6.923, 4.87, 11.243], [8.314, 5.604, 15.037], [8.242, 5.737, 7.666], [5.286, 4.387, 8.605], [1.744, 7.044, 12.262], [10.488, 8.053, 6.62], [6.395, 3.799, 7.596], [4.605, 3.795, 12.38], [2.153, 3.563, 5.886], [5.265, 3.468, 9.922], [1.221, 7.589, 10.785], [3.963, 3.006, 13.648], [8.825, 5.439, 6.18], [1.36, 8.233, 9.308], [3.838, 4.085, 7.943], [3.899, 0.915, 9.952], [4.57, 3.548, 14.981], [0.274, 1.742, 6.176], [9.386, 5.736, 11.245], [1.79, 8.443, 19.191], [6.728, 1.001, 6.673], [0.624, 3.317, 6.42], [5.124, 0.299, 14.175], [10.42, 3.472, 12.986], [1.55, 9.826, 9.529], [6.477, 1.127, 8.301], [5.367, 0.454, 9.382], [9.555, 2.976, 10.052], [6.504, 0.327, 13.306], [6.909, 2.518, 11.867], [6.797, 8.0, 7.69], [1.194, 4.391, 13.406], [1.538, 8.068, 6.102], [9.853, 0.628, 8.37], [2.889, 5.972, 6.431], [6.051, 10.086, 6.249], [4.511, 7.707, 13.676], [1.522, 1.885, 9.557], [4.785, 4.361, 5.526], [8.715, 0.668, 11.763], [1.679, 5.413, 12.243], [2.285, 0.628, 10.272], [0.127, 2.439, 9.021], [9.567, 6.902, 5.882], [0.997, 5.265, 14.774], [7.156, 0.884, 11.958], [0.577, 6.882, 14.974], [9.976, 4.324, 5.85], [4.895, 9.647, 8.57], [7.15, 6.618, 8.483], [6.222, 2.207, 5.689], [4.472, 9.322, 14.067], [0.775, 7.552, 13.473], [7.487, 4.775, 5.417], [0.604, 3.731, 7.974], [3.409, 4.463, 6.409], [5.507, 8.925, 7.252], [6.265, 3.812, 5.975], [5.855, 3.697, 11.4], [5.863, 7.312, 12.88], [0.049, 7.833, 8.272], [7.742, 9.853, 16.503], [2.859, 7.511, 6.87], [2.332, 3.222, 13.594], [9.984, 9.557, 6.271], [8.7, 1.606, 17.084], [9.77, 0.587, 6.763], [8.831, 3.512, 22.569], [1.838, 8.763, 22.576], [7.081, 10.177, 23.054], [3.581, 1.117, 24.583], [8.612, 8.45, 12.07], [6.434, 3.256, 19.459], [1.903, 6.746, 20.373], [5.333, 2.264, 24.157], [8.828, 3.271, 19.597], [1.39, 2.411, 19.894], [3.586, 8.808, 24.534], [3.068, 3.672, 19.562], [7.114, 9.953, 20.951], [1.834, 6.041, 22.766], [7.084, 6.368, 24.579], [3.754, 7.48, 20.512], [7.083, 4.927, 23.053], [1.834, 3.513, 22.572], [10.18, 7.274, 20.546], [5.336, 3.51, 22.57], [3.582, 10.176, 23.058], [7.468, 7.369, 20.037], [8.833, 8.761, 22.573], [8.843, 5.732, 20.162], [0.084, 6.368, 24.581], [5.331, 0.79, 22.769], [7.083, 1.118, 24.579], [0.802, 2.257, 15.991], [7.61, 6.801, 11.967], [10.433, 10.405, 20.854], [8.832, 2.265, 24.154], [3.584, 3.559, 24.528], [4.696, 2.257, 19.974], [1.835, 7.512, 24.159], [1.833, 0.791, 22.768], [0.082, 1.119, 24.581], [3.585, 6.366, 24.579], [6.396, 3.08, 17.482], [3.067, 3.049, 17.574], [3.528, 5.049, 20.993], [0.083, 10.178, 23.057], [3.583, 4.927, 23.053], [8.871, 8.929, 20.444], [1.466, 7.601, 16.084], [5.276, 6.381, 20.096], [6.656, 0.986, 17.231], [6.98, 4.921, 20.773], [3.083, 0.242, 18.3], [10.289, 10.113, 15.341], [5.334, 7.513, 24.155], [1.833, 2.264, 24.157], [0.082, 8.809, 24.532], [5.395, 0.234, 20.083], [3.517, 10.347, 20.897], [8.118, 5.425, 13.445], [8.833, 0.788, 22.766], [1.798, 10.284, 19.82], [5.331, 8.762, 22.57], [8.924, 4.02, 11.691], [0.648, 0.532, 18.056], [5.334, 6.039, 22.764], [0.031, 4.681, 20.961], [7.08, 8.81, 24.529], [4.943, 4.665, 18.99], [7.083, 3.561, 24.531], [9.206, 9.167, 18.478], [0.08, 3.56, 24.528], [0.083, 4.928, 23.054], [8.834, 7.513, 24.158], [8.834, 6.04, 22.767], [5.625, 9.963, 18.28], [10.174, 2.706, 20.843], [8.866, 9.409, 10.228], [0.985, 0.966, 13.827], [5.418, 0.715, 15.693], [1.906, 0.527, 11.81], [7.001, 6.128, 15.831], [5.262, 7.06, 18.176], [9.913, 3.746, 17.296], [7.409, 7.74, 17.499], [4.125, 1.396, 13.47], [6.383, 0.177, 10.649], [8.76, 4.172, 15.58], [6.966, 1.349, 19.302], [4.998, 5.005, 16.547], [3.318, 8.607, 16.926], [9.474, 6.781, 15.364], [4.244, 7.027, 15.134], [9.557, 10.441, 16.958], [3.255, 7.503, 12.601], [1.964, 5.35, 18.987], [2.597, 0.312, 15.64], [2.177, 1.448, 17.028], [8.833, 5.715, 18.254]]}, "structure_after_r2SCAN": {"cell_angstrom": [10.5, 10.5, 30.0], "elements": "O O O O O O Si O Si Si Si O O O O O Si Si Si O O O O O O Si Si Si O O O Si O O O O Si O O O O Si O O O O Si Si O O Si Si O O Si O O O O O Si Si Si Si O O O Si O O O Si O O Hf O O Hf Hf Hf O O O Hf O O O O Hf O O O Hf O O Hf O O O O Hf O Hf O O Hf O O O O O O Hf Hf Hf O Hf Hf O O O Hf Hf O Hf O O O Hf O Hf O O O O O O O O Hf Hf O O Hf La La O O O O La La O O O O La La O O Nb O O O Nb O", "tags": "0100011001001011101011011001110111101000011011110111000011000001101010102222111211211221221221212221112212222111221111111222111212112121212222111111111111111111111111", "positions_angstrom": [[2.609, 7.785, 8.454], [7.647, 7.264, 9.871], [5.663, 5.964, 8.671], [4.306, 8.141, 6.506], [8.296, 1.01, 6.342], [6.969, 4.878, 11.084], [8.389, 5.344, 14.888], [8.242, 5.737, 7.666], [5.286, 4.387, 8.605], [1.796, 6.95, 12.166], [10.488, 8.053, 6.62], [6.395, 3.799, 7.596], [4.724, 3.867, 12.394], [2.153, 3.563, 5.886], [5.257, 3.446, 9.907], [1.225, 7.591, 10.752], [3.983, 2.876, 13.462], [8.825, 5.439, 6.18], [1.36, 8.236, 9.29], [3.838, 4.085, 7.943], [3.897, 0.91, 9.924], [4.381, 3.294, 14.912], [0.274, 1.742, 6.176], [9.445, 5.712, 11.113], [1.706, 8.229, 18.991], [6.728, 1.001, 6.673], [0.624, 3.317, 6.42], [5.204, 0.237, 13.981], [10.462, 3.395, 12.794], [1.54, 9.833, 9.444], [6.477, 1.127, 8.301], [5.375, 0.452, 9.389], [9.499, 2.925, 9.944], [6.695, 0.317, 13.296], [6.976, 2.534, 11.812], [6.797, 8.0, 7.69], [1.278, 4.262, 13.191], [1.538, 8.068, 6.102], [9.853, 0.628, 8.37], [2.889, 5.972, 6.431], [6.051, 10.086, 6.249], [4.577, 7.645, 13.513], [1.52, 1.877, 9.554], [4.785, 4.361, 5.526], [8.807, 0.694, 11.704], [1.752, 5.32, 12.056], [2.289, 0.602, 10.236], [0.129, 2.406, 8.985], [9.567, 6.902, 5.882], [1.118, 5.083, 14.594], [7.242, 0.908, 11.921], [0.639, 6.674, 14.86], [9.976, 4.324, 5.85], [4.895, 9.647, 8.57], [7.15, 6.618, 8.483], [6.222, 2.207, 5.689], [4.602, 9.268, 13.761], [0.822, 7.391, 13.387], [7.487, 4.775, 5.417], [0.604, 3.731, 7.974], [3.409, 4.463, 6.409], [5.507, 8.925, 7.252], [6.265, 3.812, 5.975], [5.914, 3.714, 11.352], [5.93, 7.192, 12.749], [0.049, 7.833, 8.272], [7.674, 9.665, 16.273], [2.859, 7.511, 6.87], [2.363, 3.044, 13.282], [9.984, 9.557, 6.271], [8.66, 1.405, 16.918], [9.77, 0.587, 6.763], [8.739, 3.248, 22.298], [1.746, 8.499, 22.305], [6.989, 9.913, 22.783], [3.489, 0.853, 24.312], [8.672, 8.433, 12.028], [6.32, 3.055, 19.237], [1.814, 6.481, 20.126], [5.241, 2.0, 23.886], [8.74, 3.073, 19.355], [1.262, 2.167, 19.634], [3.495, 8.544, 24.263], [2.947, 3.426, 19.326], [7.04, 9.709, 20.688], [1.742, 5.777, 22.495], [6.992, 6.104, 24.307], [3.684, 7.229, 20.185], [6.991, 4.663, 22.782], [1.742, 3.249, 22.3], [10.097, 7.029, 20.298], [5.244, 3.246, 22.299], [3.49, 9.912, 22.786], [7.395, 7.128, 19.76], [8.741, 8.497, 22.301], [8.771, 5.488, 19.915], [-0.007, 6.103, 24.309], [5.24, 0.526, 22.497], [6.992, 0.854, 24.308], [0.715, 2.046, 15.777], [7.699, 6.761, 11.902], [10.336, 10.176, 20.589], [8.74, 2.001, 23.883], [3.492, 3.295, 24.257], [4.571, 2.043, 19.717], [1.743, 7.248, 23.887], [1.742, 0.527, 22.497], [-0.009, 0.855, 24.31], [3.493, 6.102, 24.308], [6.337, 2.889, 17.274], [2.954, 2.858, 17.353], [3.361, 4.821, 20.736], [-0.009, 9.914, 22.786], [3.492, 4.663, 22.781], [8.804, 8.687, 20.184], [1.493, 7.364, 16.002], [5.248, 6.195, 19.835], [6.626, 0.78, 17.039], [6.895, 4.696, 20.533], [3.014, 0.005, 17.995], [10.196, 9.904, 15.091], [5.242, 7.249, 23.883], [1.741, 2.0, 23.885], [-0.01, 8.545, 24.261], [5.311, 0.024, 19.862], [3.425, 10.116, 20.617], [8.184, 5.266, 13.287], [8.741, 0.524, 22.495], [1.703, 10.082, 19.539], [5.24, 8.497, 22.298], [8.952, 4.007, 11.575], [0.625, 0.291, 17.764], [5.242, 5.775, 22.493], [-0.055, 4.423, 20.706], [6.989, 8.546, 24.258], [4.851, 4.476, 18.774], [6.991, 3.297, 24.259], [9.152, 8.958, 18.23], [-0.012, 3.296, 24.256], [-0.009, 4.664, 22.782], [8.742, 7.249, 23.886], [8.742, 5.776, 22.495], [5.555, 9.75, 18.062], [10.046, 2.441, 20.597], [8.92, 9.389, 10.188], [0.703, 0.905, 13.616], [5.349, 0.624, 15.526], [1.903, 0.418, 11.754], [7.039, 5.838, 15.628], [5.226, 6.867, 17.906], [10.005, 3.572, 17.15], [7.41, 7.524, 17.223], [4.354, 1.342, 13.124], [6.416, 0.198, 10.641], [8.86, 3.906, 15.37], [6.871, 1.157, 19.113], [4.993, 4.791, 16.355], [3.382, 8.338, 16.879], [9.531, 6.53, 15.224], [4.331, 7.0, 14.986], [9.513, 10.25, 16.726], [3.313, 7.405, 12.462], [1.808, 5.098, 18.722], [2.58, 0.254, 15.232], [2.174, 1.227, 16.703], [8.81, 5.51, 18.012]]}, "run_times": ["melt and quench of 2 cells with the learned potential PET-MAD, 64 runs (166 atoms): 2,450 to 6,468 s each on 4 vCPUs (AMD EPYC, Intel Xeon).", "r²SCAN relaxation, 128 runs (166 atoms): 124 to 1,191 s each on 16 vCPUs (AMD EPYC, Intel Xeon).", "HSE06 single point, 4 runs (166 atoms): 526 to 824 s each on 16 vCPUs (AMD EPYC, Intel Xeon)."]}